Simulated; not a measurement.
{"formula": "Y2Pd2Ga3", "space_group": "C2/m", "property": "relaxed structure and formation energy", "method": {"name": "r²SCAN", "program": "dft", "known_error": "On alloys and other crystals with few anions or none in our tests, it missed measured formation enthalpies by 0.05 eV per atom and volumes by 1.5% on average. Its competing phases and elements may have used any of our builds. Put on one zero, their energies agreed within 0.13 meV per atom in nine of ten, but about one magnetic run in fifty ended in another state."}, "notes": ["A learned potential took the relaxation's first steps, and DFT finished it. No distortion of lower symmetry was looked for, except any that an order of spins or orbitals brings, so the crystal may be unstable against one.", "The hull is built from a list of measured and predicted phases of these elements, in the same method. Most of those were relaxed by a learned potential and then loosely by DFT, which in a few left the potential's cell as it was.", "In our tests the cohesive energies of 22 transition metals missed by 0.4 eV per atom on average, and a compound carries its elements' errors in proportion.", "The states at the Fermi level are averaged over about 0.1 eV.", "A label such as Ga1 counts that element's sites, in the structure's order.", "The formation energy is relative to hcp Y (ferromagnetic in r²SCAN, unlike the real metal; the moments lower that metal by about 40 meV per Y atom), fcc Pd (ferromagnetic in r²SCAN, unlike the real metal; the moments lower that metal by about 10 meV per Pd atom) and α-Ga.", "Our list of phases has no other structure of this formula, so none was compared."], "structure": {"cell": {"a": 10.001, "b": 4.357, "c": 6.629, "beta": 113.47}, "sites": [["Y", "4i", 0.3478, 0, 0.2266], ["Pd", "4i", 0.3639, 0, 0.7755], ["Ga", "2a", 0, 0, 0], ["Ga", "4i", 0.1115, 0, 0.4378]], "relaxed_in": "r²SCAN", "before_relaxation": {"source": "a calculated one from the Alexandria database", "space_group": "C2/m", "cell": {"a": 10.043, "b": 4.395, "c": 6.677, "beta": 113.35}, "sites": [["Y", "4i", 0.3472, 0, 0.227], ["Pd", "4i", 0.3643, 0, 0.7784], ["Ga", "2a", 0, 0, 0], ["Ga", "4i", 0.1116, 0, 0.4395]]}}, "values": {"formation_energy_eV_per_atom": -0.827, "energy_above_hull_meV_per_atom": 68, "cohesive_energy_eV_per_atom": 4.39, "band_gap_eV": 0.0, "states_at_fermi_level_per_eV_per_atom": 0.49, "unenhanced_sommerfeld_coefficient_mJ_per_K2_per_mol_of_atoms": 1.15, "density_g_per_cm3": 7.52, "volume_Å3_per_atom": 18.92, "magnetic_order": "none", "dimensions_of_bonding": 3, "is_polar": false, "nearest_neighbours_Å": {"Pd–Ga": 2.62, "Ga–Ga": 2.66, "Y–Pd": 2.89}, "neighbours": {"Y": "4 Pd (1 at 2.89, 2 at 3.03 and 1 at 3.06 Å), 8 Ga at 3.02 to 3.34 Å and 3 Y (2 at 3.59 and 1 at 3.69 Å) [1 more Pd at 3.58 Å]", "Pd": "5 Ga (1 at 2.62, 2 at 2.66 and 2 at 2.68 Å), 4 Y (1 at 2.89, 2 at 3.03 and 1 at 3.06 Å) and 1 Pd at 3.13 Å", "Ga1": "2 Ga at 2.66 Å, 4 Pd at 2.68 Å and 6 Y (2 at 3.19 and 4 at 3.34 Å)", "Ga2": "3 Pd (1 at 2.62 and 2 at 2.66 Å), 2 Ga at 2.66 and 2.67 Å and 5 Y (2 at 3.02, 1 at 3.19 and 2 at 3.27 Å)"}, "lowest_mixture_of_other_formulas": [{"formula": "YPdGa2", "space_group": "Cmcm", "share_of_atoms": 0.571, "formation_energy_eV_per_atom": -0.857, "structure_is_from": "the Materials Project"}, {"formula": "YPdGa", "space_group": "Pnma", "share_of_atoms": 0.429, "formation_energy_eV_per_atom": -0.944, "structure_is_from": "the Materials Project"}], "energy_above_that_mixture_meV_per_atom": 68}, "notes_on_the_results": {"notes": ["No lower state came from starting with parallel or opposed spins."]}, "run_times": {"relaxation_and_ground_state": ["The learned potential PET-MAD, first guess at the structure, which DFT may not use (7 atoms): 15 s on 4 vCPUs (AMD EPYC).", "r²SCAN single point, 8 runs (7 atoms): from 11 s (288 k-points, light settings) to 26 s (240 k-points, spin-polarised, light settings) on 4 vCPUs (AMD EPYC), summing to 2.2 min.", "r²SCAN single point, 5 runs: from 9 s (14 atoms, 120 k-points, spin-polarised, light settings) to 24 s (14 atoms, 144 k-points, spin-polarised, light settings) on 16 vCPUs (AMD EPYC), summing to 73 s.", "r²SCAN relaxation (7 atoms, 288 k-points, 5 steps): 11 s on 16 vCPUs (AMD EPYC).", "r²SCAN single point with band energies (7 atoms, 324 k-points, bands at 424 k-points): 10 s on 16 vCPUs (AMD EPYC).", "Together these used 35 vCPU-minutes."]}}